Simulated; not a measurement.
{"formula": "Y2MgS4", "space_group": "Fd-3m", "property": "point defect", "of": {"defect": "Ho on Y's site"}, "method": {"name": "r²SCAN supercell at one k-point, searched from several starting structures in PBEsol, corrected for its size, and set against HSE06's band edges, with the 4f electrons of Ho held in the core, as many as Ho³⁺ has", "program": "VASP 6.6.1, with our DFT code for the band edges and the permittivity, and pydefect 0.10.1 for the correction", "known_error": "This sort of defect wasn't checked systematically, but donors' levels deeper than 0.1 eV were 0.4 eV from measured ones on average, and anion vacancies' 0.6 eV; any level at which the 4f shell of Ho gains or loses an electron is missing, and so is any charge that needs one, and localised holes were up to 0.8 eV too deep; formation energies were 0.5 eV off for Schottky and Frenkel pairs, nearly all in halides, and a like calculation of neutral oxygen vacancies was 0.8 eV off."}, "notes": ["The 4f electrons of Ho are held in the core, so any band edge, level or trapping that they would bring is left out.", "The remaining notes are on the crystal's structure and ground state.", "The gap in r²SCAN is typically 20 to 30% too narrow, by our tests."], "caution": "Some of these results are doubtful; see the notes after them.", "values": {"host_band_gap_eV": 2.78, "stable_charges": [1, 0], "transition_levels": [{"charges": "+1/0", "above_valence_band_eV": 0.03, "below_conduction_band_eV": 2.75}], "formation_energy_with_fermi_level_at_valence_band_top_eV": {"+2": 0.35, "+1": 0.01, "0": 0.04}, "formation_energy_with_fermi_level_in_mid_gap_eV": 0.04, "growth_for_these_energies": {"favours_the_defect": "most", "chemical_potentials_from_elements_at_0_K_eV": {"Ho": -1.86, "Y": -1.85}, "in_equilibrium_with": ["the phases into which the crystal would decompose, in its place", "solid Y₂S₃ (structure by analogy)", "solid Ho₂S₃ (structure by analogy)"]}, "unpaired_electrons_outside_4f_shells": {"+1": 1, "0": 0}}, "structure": {"origin_choice": 2, "cell": {"a": 11.141}, "sites": [["Y", "16c", 0, 0, 0], ["Mg", "8b", 0.375, 0.375, 0.375], ["S", "32e", 0.2456, 0.2456, 0.2456]], "relaxed_in": "r²SCAN", "starting_structure": "a calculated one from the Materials Project"}, "ground_state": {"method": "r²SCAN", "program": "our DFT code", "energy_above_hull_meV_per_atom": 11, "magnetic_order": "none"}, "notes_on_the_results": {"notes": ["Charges from +2 to −2 were calculated, in a supercell of 56 atoms whose images lie 11.1 Å apart. There, at one mean-value k-point, away from Γ, VASP relaxed 14 defect structures with PBEsol, and then, with r²SCAN, the best at each charge that the defect held. A relaxation stops, often at its first step in the second functional, once it is predicted to gain under 4 meV more in the first or 8 meV in the second, and that gain is counted. One that runs out of steps may have up to 50 meV left. The size correction (after Kumagai and Oba) uses a static permittivity of 11.8.", "Aligned by the mean electrostatic potential, HSE06's valence-band top lies 0.40 eV below r²SCAN's, and its conduction-band bottom 0.10 eV above r²SCAN's, whose gap is 2.28 eV with the supercell's settings. Unless it is said below, a deep level stays put while those edges move, so its depth changes by that edge's shift.", "At the level (+1/0) the hole is localised on a single S (one with 1 Ho, 1 Mg and 2 Y neighbours), though it is at the point of spreading. Its energy is taken from the orbital that it empties, in the distorted cell with that orbital filled, since r²SCAN would spread it out, and moves with the valence-band top from r²SCAN to HSE06. In our tests holes that spread this far over their neighbours came out 0.2 to 0.3 eV too deep in a cell of the usual size.", "At a charge of 0, it has 6 S at 2.73 Å, where Y had 6 S at 2.74 Å. At a charge of +1 the defect has the localised hole. 42% of its orbital is on one S, with 18% in all on two more S nearby. The first S's bond to Mg, of 2.49 Å, lengthens by 0.07 Å, its bond to Ho, of 2.73 Å, lengthens by 0.16 Å, and its 2 bonds to Y, of 2.74 Å, lengthen by between 0.08 and 0.23 Å.", "At a charge of +2 it or the atoms near it can rearrange, but the best such structure that was found misses being stable by 0.34 eV where it comes nearest: it has 6 S at 2.59 to 2.81 Å, where Y had 6 S at 2.74 Å, and lies 0.5 Å off the site, and 2 Mg atoms have moved 1.0 Å away from the defect's site, and two S have formed a bond of 2.15 Å.", "These energies put the crystal 11 meV per atom above its competing phases of other formulas, which is within the functional's error, so it is taken as level with them, which narrows the chemical potentials' range or fixes them.", "These further numbers aren't settled. The distortion that traps the hole costs 0.60 eV, so that its light would peak at 2.15 eV.", "At a charge of +1 the hole is no deeper than so loose a carrier can come out too deep, so it may not be localised at all. The level (+1/0) lies so near the valence-band top that the charge +1 may not be stable. An electron that might trap itself beside it wasn't sought. Only the nearest neighbours are listed, so longer bonds may be left out. HSE06 often makes so wide a gap too narrow, by a few tenths of an eV or, in the widest, by over 2 eV, so levels may lie further from one edge or both than is given, and one just inside the true gap may be missed. The edges' error also passes into the formation energies of charged states, and of those with a shallow or localised carrier."]}, "run_times": {"this_property": ["Our DFT code, r²SCAN single point (14 atoms, 3×3×3 k-mesh): 5 s on 4 vCPUs (Intel Xeon).", "Our DFT code, HSE06 single point (14 atoms, 3×3×3 k-mesh): 12 s on 16 vCPUs (AMD EPYC).", "Our DFT code, r²SCAN single point with band energies (14 atoms, 4×4×4 k-mesh, bands at 4 k-points): 7 s on 4 vCPUs (Intel Xeon).", "Our DFT code, r²SCAN DFPT Γ-point phonons, permittivity and Born charges with their ground state (14 atoms, 4×4×4 k-mesh, further k-points of its own for the field's response): 35 s on 16 vCPUs (AMD EPYC).", "pydefect, finite-size charge corrections, 15 runs: 2 to 5 s each on 4 vCPUs (AMD EPYC), summing to 47 s.", "Its runs, timed or not, include those on the perfect crystal, and any on an element, but not those behind its hull of competing phases."]}}